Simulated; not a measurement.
{"material": "amorphous SiO₂/largely crystalline HfO₂ with an oxide layer of Ba", "family": "dipole layers between amorphous silica and largely crystalline hafnia", "design": {"dopant": "Ba", "codopant": null, "share": 50}, "added_cations_1e14_per_cm2": {"Ba": 7.26}, "method": "Learned potentials made this structure. NEP89 quenched the two films, and PET-MAD relaxed them, and then, with every mass set to 25 u, melted the middle of the stack at 5000 K, held it at 3200 K for 4.5 ps, cooled it to 1400 K in 9 ps and then to 100 K, and relaxed it. r²SCAN at 500 eV (PAW, Γ point, dipole correction) then relaxed it for up to 12 steps, towards 0.12 eV/Å. Atoms tagged 0 stayed where the potentials put them, and those tagged 2 moved as one body. The undoped stacks' and crystalline oxides' values were calculated beforehand in the DFT code, with the same PAW files. A threshold shift is the vacuum step of a blank, which is the same stack with a layer of HfO₂, less this stack's.", "check_against_measurements": "This method missed its check: for six elements, differences between mean shifts were 0.32 V off, where 0.25 was allowed and predicting no change gives 0.44. That supports a large change's direction, and not its size. The other quantities are unchecked. No measured shift was compared for Ba.", "limits": "There is no silicon channel, gate metal or fixed charge, and the layer was put at the interface by hand. The potentials have no explicit long-range electrostatics. PET-MAD's energies favour large dipoles more than r²SCAN's do, so it probably exaggerates differences between layers. The slab's free faces can set its gap. The melt's height is fixed by an assumed volume for each oxide, which the added thickness mostly repeats.", "note": "This is one small glass. Its step scatters from glass to glass by 0.6 to 1.2 V, depending on the layer, so only the mean of many is a prediction. A state's shares are as the DFT code divides it among the atoms, and another division would give other shares.", "zero_of_the_shifts": "The blank only adds HfO₂ to HfO₂, which should shift nothing, yet its vacuum step lies 0.26 ± 0.05 V from that of the stack with no layer, for an unknown cause. So the zero of these shifts is unsure by about that much, and those from the blank were mostly more negative than the measured ones.", "threshold_shift_of_all_cells_V": {"mean": -1.329, "standard_error": 0.079, "cells": 126, "mean_from_the_stack_with_no_layer": -1.066}, "r2SCAN": {"vacuum_step_hafnia_less_silica_eV": -0.431, "slab_gap_eV": 3.496, "highest_filled_state_shares": {"O": 0.91, "Si": 0.0, "Hf": 0.0, "Ba": 0.08}, "lowest_empty_state_shares": {"O": 0.62, "Si": 0.12, "Hf": 0.06, "Ba": 0.2}, "threshold_shift_V": -0.596, "largest_force_left_eV_per_angstrom": 0.294, "dopants": {"Ba": {"effective_coordination_number": 5.51, "oxygen_bond_angstrom": 2.729, "share_of_its_oxygens_on_Si": 0.55, "share_of_its_oxygens_on_Hf": 0.45}}, "Si_O_Si_bridges": 43, "oxygens_on_one_Si": 10, "O_O_bonds": 0}, "structure_from_the_learned_potentials": {"cell_angstrom": [10.5, 10.5, 30.0], "elements": "O Si O Si O O O O O O Si O Si O O O O Si O Si O O O Si O O Si O O O O Si Si Si O O Si O Si O O O O O O O Si Si Si O Si O Si Si O Si O O O O Si O Si Si O O O O O O Si O O Hf O O O O O O O Hf O O Hf O O Hf Hf Hf Hf O O O O O Hf O O O O O Hf O Hf Hf Hf O Hf O Hf Hf O O O Hf O Hf Hf O O O O Hf O O O O O O Hf O O Hf O O Hf O O Hf Hf O O O O O Ba O O O Ba O Ba Ba O O Ba Ba Ba Ba", "tags": "1000110001011011010110111001100111110001110011100010011110000100000001001121121222111222111222112121122121211221121121122122122221122211211222111111111111111111", "positions_angstrom": [[0.774, 2.789, 10.819], [8.499, 0.38, 6.62], [6.005, 5.307, 8.212], [9.253, 5.872, 7.155], [7.726, 2.888, 11.895], [7.226, 3.671, 9.621], [2.183, 1.842, 8.401], [8.112, 10.235, 8.063], [0.698, 2.908, 6.48], [6.241, 9.045, 9.642], [9.8, 2.844, 7.327], [9.087, 5.132, 10.65], [1.001, 1.757, 9.54], [5.594, 0.103, 7.594], [1.026, 1.027, 12.813], [0.947, 9.049, 11.918], [1.512, 9.627, 8.069], [6.508, 8.069, 10.914], [10.091, 1.973, 8.664], [9.195, 6.652, 10.016], [4.776, 4.334, 10.327], [7.318, 10.379, 5.608], [6.945, 0.949, 10.036], [5.183, 5.419, 11.541], [6.524, 8.646, 12.431], [7.854, 5.862, 6.323], [1.434, 7.113, 6.306], [1.899, 6.684, 12.301], [2.61, 8.157, 10.055], [1.994, 0.681, 6.04], [9.397, 4.352, 7.694], [1.486, 7.688, 11.157], [1.843, 10.439, 11.857], [10.474, 2.108, 12.117], [1.28, 7.911, 17.524], [5.309, 6.947, 10.922], [5.011, 2.874, 6.405], [5.503, 6.865, 6.105], [4.252, 7.87, 6.113], [8.028, 7.489, 10.75], [5.583, 9.787, 14.588], [1.489, 0.438, 10.333], [9.069, 6.907, 8.418], [4.816, 9.271, 5.397], [0.135, 7.166, 10.436], [4.335, 5.232, 12.839], [7.789, 4.233, 11.002], [2.5, 8.381, 8.461], [2.096, 2.129, 6.796], [8.59, 2.023, 6.598], [6.879, 9.769, 13.668], [5.71, 4.23, 5.824], [5.738, 3.947, 9.088], [1.579, 7.369, 16.005], [10.108, 3.132, 13.27], [7.728, 1.299, 11.439], [0.547, 6.218, 15.477], [1.685, 7.072, 7.925], [0.053, 6.23, 6.187], [9.991, 10.393, 6.314], [1.025, 9.971, 6.539], [6.79, 5.156, 11.89], [6.66, 10.376, 8.775], [6.28, 5.552, 6.611], [3.852, 8.416, 7.579], [5.303, 1.534, 5.523], [3.381, 3.003, 6.371], [5.571, 2.79, 7.95], [1.128, 8.597, 5.711], [9.344, 1.091, 11.433], [5.718, 0.02, 5.97], [2.946, 6.941, 5.62], [9.784, 5.728, 18.799], [6.882, 2.157, 17.509], [6.401, 9.203, 22.783], [5.91, 5.819, 15.686], [3.369, 5.365, 18.665], [6.398, 3.957, 22.785], [8.193, 3.675, 17.285], [8.151, 3.63, 24.596], [8.151, 8.882, 24.596], [4.649, 5.071, 23.078], [6.144, 5.577, 18.766], [9.693, 2.963, 19.754], [9.7, 1.011, 19.974], [9.899, 9.205, 22.78], [1.157, 1.188, 24.543], [8.149, 10.32, 23.07], [4.777, 6.267, 17.097], [3.033, 1.123, 20.41], [8.383, 4.336, 19.155], [9.903, 1.23, 22.589], [4.651, 1.188, 24.542], [2.897, 3.958, 22.785], [4.692, 2.329, 20.777], [1.491, 8.68, 15.038], [4.651, 10.318, 23.071], [4.753, 10.369, 20.927], [1.148, 3.628, 24.603], [2.994, 10.101, 18.944], [9.727, 8.523, 19.607], [6.4, 6.481, 22.594], [2.899, 7.734, 24.175], [8.118, 5.67, 20.84], [2.899, 2.482, 24.17], [4.634, 3.752, 19.331], [9.9, 2.484, 24.171], [6.714, 8.399, 19.67], [1.103, 9.212, 18.994], [1.145, 8.882, 24.597], [1.15, 5.069, 23.078], [10.119, 6.749, 20.456], [1.507, 7.74, 20.38], [2.902, 1.235, 22.583], [8.127, 0.237, 21.025], [2.86, 6.256, 20.469], [4.646, 3.628, 24.599], [6.226, 6.663, 20.461], [4.869, 9.209, 19.089], [9.903, 3.954, 22.784], [8.143, 1.192, 24.54], [1.122, 5.29, 20.938], [1.156, 6.441, 24.547], [1.148, 10.321, 23.07], [0.1, 0.286, 18.246], [2.904, 6.484, 22.591], [2.898, 9.209, 22.788], [9.899, 6.48, 22.593], [8.152, 6.44, 24.549], [1.934, 2.509, 15.705], [6.407, 1.168, 20.419], [6.398, 1.231, 22.584], [4.651, 8.878, 24.596], [6.401, 7.732, 24.175], [1.112, 0.246, 20.764], [5.636, 0.551, 18.533], [9.9, 7.737, 24.172], [4.657, 5.183, 20.978], [4.346, 7.632, 20.257], [6.398, 2.483, 24.168], [8.152, 5.07, 23.076], [4.65, 6.438, 24.553], [5.086, 8.195, 17.397], [2.789, 2.679, 19.238], [6.757, 3.056, 19.648], [7.063, 0.608, 12.721], [7.228, 3.984, 14.568], [8.257, 9.382, 14.437], [5.095, 3.179, 17.483], [3.066, 6.615, 15.99], [1.982, 4.443, 13.778], [8.1, 0.945, 18.645], [9.931, 7.68, 13.581], [8.082, 8.954, 17.56], [6.754, 1.734, 15.66], [3.293, 10.2, 12.382], [3.968, 7.998, 13.61], [4.131, 1.031, 15.834], [0.22, 0.841, 15.378], [1.204, 4.042, 17.665]]}, "structure_after_r2SCAN": {"cell_angstrom": [10.5, 10.5, 30.0], "elements": "O Si O Si O O O O O O Si O Si O O O O Si O Si O O O Si O O Si O O O O Si Si Si O O Si O Si O O O O O O O Si Si Si O Si O Si Si O Si O O O O Si O Si Si O O O O O O Si O O Hf O O O O O O O Hf O O Hf O O Hf Hf Hf Hf O O O O O Hf O O O O O Hf O Hf Hf Hf O Hf O Hf Hf O O O Hf O Hf Hf O O O O Hf O O O O O O Hf O O Hf O O Hf O O Hf Hf O O O O O Ba O O O Ba O Ba Ba O O Ba Ba Ba Ba", "tags": "1000110001011011010110111001100111110001110011100010011110000100000001001121121222111222111222112121122121211221121121122122122221122211211222111111111111111111", "positions_angstrom": [[0.735, 2.807, 10.789], [8.499, 0.38, 6.62], [6.005, 5.307, 8.212], [9.253, 5.872, 7.155], [7.566, 2.93, 11.877], [7.246, 3.699, 9.589], [2.183, 1.842, 8.401], [8.112, 10.235, 8.063], [0.698, 2.908, 6.48], [6.224, 9.058, 9.635], [9.8, 2.844, 7.327], [9.101, 5.152, 10.646], [1.004, 1.761, 9.537], [5.594, 0.103, 7.594], [0.838, 1.061, 12.829], [1.025, 9.083, 11.926], [1.512, 9.627, 8.069], [6.468, 8.071, 10.893], [10.091, 1.973, 8.664], [9.189, 6.675, 10.018], [4.749, 4.341, 10.294], [7.318, 10.379, 5.608], [6.872, 0.994, 9.983], [5.145, 5.448, 11.475], [6.511, 8.65, 12.407], [7.854, 5.862, 6.323], [1.434, 7.113, 6.306], [1.958, 6.667, 12.208], [2.621, 8.195, 10.046], [1.994, 0.681, 6.04], [9.397, 4.352, 7.694], [1.5, 7.72, 11.145], [1.79, 10.534, 11.94], [10.366, 2.149, 12.048], [0.958, 7.972, 17.323], [5.237, 6.985, 10.888], [5.011, 2.874, 6.405], [5.503, 6.865, 6.105], [4.252, 7.87, 6.113], [7.987, 7.496, 10.717], [5.541, 9.742, 14.604], [1.526, 0.482, 10.378], [9.069, 6.907, 8.418], [4.816, 9.271, 5.397], [0.091, 7.27, 10.465], [4.373, 5.199, 12.814], [7.785, 4.261, 10.984], [2.5, 8.381, 8.461], [2.096, 2.129, 6.796], [8.59, 2.023, 6.598], [6.761, 9.828, 13.603], [5.71, 4.23, 5.824], [5.738, 3.947, 9.088], [1.277, 7.43, 15.807], [9.926, 3.226, 13.113], [7.606, 1.357, 11.402], [0.132, 6.388, 15.272], [1.685, 7.072, 7.925], [0.053, 6.23, 6.187], [9.991, 10.393, 6.314], [1.025, 9.971, 6.539], [6.773, 5.249, 11.773], [6.66, 10.376, 8.775], [6.28, 5.552, 6.611], [3.852, 8.416, 7.579], [5.303, 1.534, 5.523], [3.381, 3.003, 6.371], [5.571, 2.79, 7.95], [1.128, 8.597, 5.711], [9.221, 1.139, 11.378], [5.718, 0.02, 5.97], [2.946, 6.941, 5.62], [9.069, 5.933, 18.449], [6.046, 2.37, 17.16], [5.716, 9.475, 22.463], [5.555, 6.328, 15.424], [2.719, 5.641, 18.452], [5.713, 4.228, 22.464], [7.421, 3.868, 16.917], [7.466, 3.902, 24.275], [7.466, 9.153, 24.276], [3.964, 5.342, 22.758], [5.716, 5.897, 18.518], [8.941, 3.17, 19.297], [8.95, 1.217, 19.414], [9.214, 9.476, 22.459], [0.472, 1.46, 24.223], [7.464, 10.591, 22.75], [4.355, 6.244, 16.875], [2.304, 1.345, 20.09], [7.62, 4.6, 18.773], [9.218, 1.502, 22.268], [3.966, 1.46, 24.222], [2.212, 4.229, 22.465], [3.965, 2.589, 20.545], [1.417, 8.709, 14.829], [3.966, 10.59, 22.75], [4.038, 10.623, 20.612], [0.463, 3.9, 24.283], [2.32, 10.326, 18.644], [9.06, 8.695, 19.149], [5.715, 6.752, 22.273], [2.214, 8.006, 23.854], [7.472, 5.911, 20.547], [2.214, 2.753, 23.85], [3.891, 4.009, 19.112], [9.215, 2.756, 23.851], [6.036, 8.724, 19.382], [0.459, 9.388, 18.644], [0.46, 9.153, 24.277], [0.465, 5.34, 22.757], [9.42, 6.963, 20.116], [0.792, 8.038, 20.149], [2.217, 1.506, 22.262], [7.428, 0.565, 20.61], [2.18, 6.592, 20.177], [3.96, 3.9, 24.278], [5.589, 6.991, 20.187], [4.175, 9.429, 18.755], [9.218, 4.225, 22.464], [7.458, 1.463, 24.22], [0.45, 5.553, 20.588], [0.471, 6.712, 24.226], [0.463, 10.592, 22.749], [-0.475, 0.448, 17.811], [2.219, 6.756, 22.27], [2.213, 9.48, 22.468], [9.214, 6.752, 22.273], [7.466, 6.712, 24.228], [1.383, 2.706, 15.528], [5.639, 1.43, 20.164], [5.713, 1.502, 22.264], [3.966, 9.15, 24.276], [5.716, 8.004, 23.855], [0.382, 0.513, 20.38], [4.919, 0.843, 18.231], [9.215, 8.008, 23.852], [4.016, 5.46, 20.659], [3.697, 7.931, 20.021], [5.713, 2.755, 23.848], [7.467, 5.342, 22.755], [3.965, 6.709, 24.232], [4.356, 8.258, 17.18], [2.134, 2.917, 18.922], [6.023, 3.24, 19.269], [6.884, 0.654, 12.643], [6.549, 4.285, 14.384], [8.167, 9.595, 14.375], [4.476, 3.894, 17.184], [2.648, 6.479, 15.736], [1.732, 4.518, 13.751], [7.505, 1.148, 17.945], [9.741, 7.871, 13.428], [7.278, 9.028, 17.056], [5.693, 2.072, 15.307], [3.214, 10.467, 12.592], [3.923, 7.869, 13.7], [3.362, 0.863, 15.11], [-0.603, 1.349, 15.305], [0.58, 4.364, 17.458]]}, "run_times": ["melt and quench of 2 cells with the learned potential PET-MAD, 64 runs (160 atoms): 2,282 to 7,462 s each on 4 vCPUs (AMD EPYC, Intel Xeon).", "r²SCAN relaxation, 126 runs (160 atoms): 100 to 864 s each on 16 vCPUs (AMD EPYC, Intel Xeon).", "HSE06 single point, 4 runs (160 atoms): 441 to 710 s each on 16 vCPUs (AMD EPYC, Intel Xeon)."]}